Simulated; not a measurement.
{"title": "HF breaking the Si–Si back bond of (*Si)(*SiH)₂SiF, with NH₃ as the proton's relay, on Si(110), with one H on each top Si atom", "sort": "cleavage of a back bond", "process": "chemical etching, by neutral molecules or atoms in a vacuum, with no ions, light or solvent", "equation": "(*Si)(*SiH)₂SiF + HF(g) + NH₃(g) → (*SiH)₂SiF₂ + *SiH + NH₃(g)", "notation": "A star marks an atom that is bound to the rest of the solid, a dot a dangling bond, and (g) one molecule or atom in the gas.", "surface": "Si(110), with one H on each top Si atom. On the reacting Si atom, F took the place of H.", "molecules": ["HF, hydrogen fluoride", "NH₃, ammonia"], "series": [{"series": "A molecule breaks one of a surface atom's bonds (the etchant: HF; the surface: Si(110), with one H on each top Si atom; the site: 1; the bond: to *Si (a back bond); the atom's end groups: F; the atom's bonds to the solid: 3)", "what_changes": "the proton's relay", "here": "NH₃"}, {"series": "A molecule breaks one of a surface atom's bonds (the etchant: HF; the proton's relay: NH₃; the surface: Si(110), with one H on each top Si atom; the site: 1; the atom's end groups: F; the atom's bonds to the solid: 3; the kind of bond: one to the solid)", "what_changes": "the bond", "here": "to *Si (a back bond)"}, {"series": "A molecule breaks one of a surface atom's bonds (the etchant: HF; the proton's relay: NH₃; the atom's end groups: F; the atom's bonds to the solid: 3; the kind of bond: one to the solid)", "what_changes": "the surface and its site, and where an atom has unlike bonds the one that breaks", "here": "Si(110), with one H on each top Si atom; site 1; (*Si)(*SiH)₂SiF; bond to *Si (a back bond)"}, {"series": "A molecule breaks one of a surface atom's bonds (the etchant: HF; the proton's relay: NH₃; the surface: Si(110), with one H on each top Si atom; the site: 1; the atom's end groups at first: F; the kind of bond: one to the solid; the earlier steps' gas: HF)", "what_changes": "the number of earlier steps on that atom, and where an atom has unlike bonds the one that breaks", "here": "0, (*Si)(*SiH)₂SiF, bond to *Si (a back bond)"}], "method": {"slab": "The slab was cut from the bulk crystal, with 5 atomic layers and an H-capped back. The lowest layer and its H are held. For this record DFT relaxed all but the 24 held atoms of the slab's 84 (Si₆₀H₂₃F), in a periodic cell of 11.53 by 10.87 Å at 90° (1.25 nm²) that is 27.5 Å high. The cell's sides and the held atoms' places were set beforehand, with our DFT code, another plane-wave PAW code.", "dft": "Plane-wave PAW DFT in VASP 6.6.1, with a cutoff of 500 eV, a 2×2 mesh of k-points shifted from Γ by 0.5 and 0.5 of a step, Gaussian smearing of 0.01 eV and a dipole correction. Each gas is one molecule in a box, at the same cutoff. The PAW datasets are VASP's F_GW_new, H_GW, N_GW_new and Si, whose projectors are applied in real space on slabs. Structures were converged on r²SCAN+rVV10's own forces, to 0.03 eV/Å unless a doubt says otherwise, by our optimiser, in which a learned potential only chooses the next point. Each energy is then a single point from a fresh start, with its total moment held at a whole number. Where a closed shell on a slab had orbitals that polarise easily, or a narrow gap, a start with opposed moments was tried too, and a triplet if that won, if the gap was narrow or, in r²SCAN+rVV10, if one atom had filled and empty levels close together. A molecule with a small gap was tried at other total moments. Other methods began from r²SCAN+rVV10's moments, and on a slab kept an open shell's total. The lowest state is given, and that search can miss a lower one. The values in HSE06-D3(BJ), rev-vdW-DF2 and RPBE are such single points on r²SCAN+rVV10's structures, and not those methods' own minima or saddles. RPBE has no dispersion term, so can put a state that dispersion binds, as it does a large adsorbed molecule, far too high. Short launches in RPBE start each run, seed its spins, and print the charges of r²SCAN+rVV10's orbitals, which they then hold still. Their energies and forces, of which VASP can warn, aren't used. HSE06's exact exchange is on VASP's coarser grid (PRECFOCK = Fast), which by an estimate puts about 1% of such cases off by 0.02 to 0.05 eV, or over 10% of a small value.", "search": "Paths were searched with the potential PET-MAD (PET-MAD-S 1.6, learned from r²SCAN without spin), with D3(BJ) added. From 1 choice of reacting atoms it relaxed 151 poses with the bonds half made, tried to climb from 1 of them to saddles, and drove the bonds from 16 other starts, and found 16 paths, repeats included. 6 of the lowest paths were then tried in DFT. The record gives one that runs downhill from the gas if there is one, and otherwise the lowest, preferring those without side reactions. Each saddle has a negative curvature in DFT, and was followed down on both sides. A lower path, or another reaction altogether, may exist. Any barrier between the gas and the path's start wasn't searched for in DFT. Beside those counts, a second search from 21 new starts, with another learned potential, offered DFT two further paths. The lowest product was also sought by a second search, from new starts.", "clusters": "A value “on a cluster” is the slab's in HSE06-D3(BJ), plus the named method's less HSE06-D3(BJ)'s on H19F2NSi7, which is cut from each structure around the reacting atoms, with H on its 13 cut bonds. A gas is its own cluster. Those runs are PySCF's, all-electron and scalar-relativistic (X2C), with density fitting and no counterpoise correction. The functionals are in x2c-TZVPPall with added diffuse functions, and the VV10 and rVV10 terms are evaluated on densities that were converged without them. CCSD(T) is on restricted Hartree–Fock orbitals in x2c-TZVPPall, with a frozen core, and without the empty natural orbitals that MP2 and HSE06 hardly fill. MP2 adds those orbitals and the step to x2c-QZVPPall with diffuse functions, without extrapolating. Whatever the cluster leaves out, such as most of a molecule's binding by dispersion, stays the hybrid's. As a test of the cut, the change from r²SCAN+rVV10 to HSE06-D3(BJ) in the barrier differs by 0.13 eV between cluster and slab, or 11% of that value. In six steps of deposition, ωB97M-V's values on a cluster lay a mean 0.07 eV (6%) from its values on the whole slab in our DFT code, mostly binding more, and 0.19 eV (25%) for one adsorption.", "zero_point_terms": "They are harmonic, from the vibrations of 16 atoms at and around the reacting bonds, with all the others held. DFT's are from central differences of 0.03 Å, which soften the turning of an X–H, so that a free H₂'s or HF's reads up to about 200i cm⁻¹. "}, "known_errors": ["Where 17 saddles from the same search were set against experiments, mostly for small molecules on silicon and metals, r²SCAN+rVV10's energy from the gas was off by 0.38 eV on average (70% of their mean size), and too low in 16. Against seven measured activation energies of eliminations from silanes, halodisilanes and germanes in the gas, r²SCAN+rVV10 with zero-point terms was off by 0.18 eV on average (8%), and missed our mark on the changes between like reactions (0.28 eV off, or about 100% of their mean size). On those molecules ωB97M-V (7%) and CCSD(T) (5%) met our marks. The highest step of one atom's removal didn't predict the measured activation energies of eight whole etches of Si and SiO₂, and missed our mark. Three of those, all by halogens or their atoms, had a stage for which no path to a stable product was found, and the other five were off by 0.8 eV on average (about 80%). These checks, and any counts of repeated searches, are from calculations in our DFT code, another code. The quickest 26 of 28 steps that were searched afresh in both codes had the same sort of outcome, though in one a search found only a part of the path. Their r²SCAN+rVV10 barriers and other energies differed by a mean 0.018 eV (under 2%), and by at most 0.05 eV but for two reaction energies (0.13 and 0.28 eV), whose searches probably found different products. The other 2 weren't compared.", "In a random 44 steps with a whole barrier, a harder search from another seed moved that by a mean 0.04 eV (3%), and lowered no highest saddle by over 0.05 eV, but in two it found only a barrier 0.3 or 0.5 eV (5 or 48%) higher. Of eight with a partial or stray path, it lowered one by 1.05 eV (75% of those barriers' mean). Of 11 with no barrier, it gave a saddle in one. ", "Energies are electronic ones, extrapolated to no smearing, with no zero-point, thermal or entropy terms and no spin–orbit coupling. They hold for this slab and coverage, and the slab's size wasn't varied for this case."], "doubts": ["Some of these results are doubtful; see the notes after them."], "reacting_bonds": {"mechanism_searched": "The reacting Si atom gains F, and the Si atom from which it parts gains H. The proton goes by way of NH₃, which takes it and gives up one of its own.", "site_and_mechanism": "by a relay", "bonds_to_form": ["Si49–F85", "N87–H86", "Si46–H88"], "bonds_to_break": ["F85–H86", "N87–H88", "Si49–Si46"]}, "outcome": "Three saddles were found on the path.", "values": [{"quantity": "barrier", "definition": "The energy of saddle 2 less that of the adsorbed complex. It's the path's largest rise from a minimum to a later saddle. The path itself starts 0.03 eV above the latter, and no barrier between those two was calculated. Each method takes its own largest such value, among the sound states that it calculated, so in CCSD(T) on a cluster, HSE06-D3(BJ), RPBE and ωB97M-V on a cluster it's from the adsorbed complex to saddle 3.", "eV": {"r²SCAN+rVV10": 1.13, "CCSD(T) on a cluster": 1.26, "HSE06-D3(BJ)": 1.25, "rev-vdW-DF2": 1.16, "RPBE": 1.6, "ωB97M-V on a cluster": 1.19}, "agreement": "The slab's 3 methods with dispersion span 0.12 eV, or 11% of r²SCAN+rVV10's value.", "zero_point_term_to_add_eV": {"r²SCAN+rVV10": 0.09}}, {"quantity": "saddle's energy from the gas", "definition": "The energy of saddle 2 less that of the reactants apart. It's negative where the saddle lies below the gas's level. Each method takes its own largest such value, among the sound states that it calculated, so in CCSD(T) on a cluster, HSE06-D3(BJ), RPBE and ωB97M-V on a cluster it's from the reactants apart to saddle 3.", "eV": {"r²SCAN+rVV10": 0.14, "CCSD(T) on a cluster": 0.44, "HSE06-D3(BJ)": 0.32, "rev-vdW-DF2": 0.21, "RPBE": 1.07, "ωB97M-V on a cluster": 0.33}, "agreement": "The slab's 3 methods with dispersion agree on the sign, and span 0.18 eV, or 129% of r²SCAN+rVV10's value. RPBE, without dispersion, has the same sign as r²SCAN+rVV10.", "zero_point_term_to_add_eV": {"r²SCAN+rVV10": 0.24}}, {"quantity": "reverse barrier", "definition": "The energy of saddle 2 less that of the path's end. It's the largest such rise on the way back from the path's end. Each method takes its own largest such value, among the sound states that it calculated, so in CCSD(T) on a cluster, HSE06-D3(BJ), RPBE and ωB97M-V on a cluster it's from the path's end to saddle 3.", "eV": {"r²SCAN+rVV10": 1.34, "CCSD(T) on a cluster": 1.57, "HSE06-D3(BJ)": 1.3, "rev-vdW-DF2": 1.29, "RPBE": 1.7, "ωB97M-V on a cluster": 1.53}, "agreement": "The slab's 3 methods with dispersion span 0.05 eV, or 4% of r²SCAN+rVV10's value.", "zero_point_term_to_add_eV": {"r²SCAN+rVV10": 0.18}}, {"quantity": "largest rise", "definition": "Each method's own largest rise from one state to a later one, between the reactants and the products, among the states that it calculated. In r²SCAN+rVV10 it's from the adsorbed complex to saddle 2.", "eV": {"r²SCAN+rVV10": 1.13, "CCSD(T) on a cluster": 1.26, "HSE06-D3(BJ)": 1.25, "rev-vdW-DF2": 1.16, "RPBE": 1.6, "ωB97M-V on a cluster": 1.19}, "agreement": "The slab's 3 methods with dispersion span 0.12 eV, or 11% of r²SCAN+rVV10's value.", "zero_point_term_to_add_eV": {"r²SCAN+rVV10": 0.09}}, {"quantity": "adsorption energy", "definition": "The energy of the adsorbed complex less that of the reactants apart. It's negative where the gas binds, before it reacts. Only places near the reacting sites were searched.", "eV": {"r²SCAN+rVV10": -0.99, "CCSD(T) on a cluster": -0.81, "HSE06-D3(BJ)": -0.94, "rev-vdW-DF2": -0.96, "RPBE": -0.52, "ωB97M-V on a cluster": -0.86}, "agreement": "The slab's 3 methods with dispersion agree on the sign, and span 0.05 eV, or 5% of r²SCAN+rVV10's value. RPBE, without dispersion, has the same sign as r²SCAN+rVV10.", "zero_point_term_to_add_eV": {"r²SCAN+rVV10": 0.15}}, {"quantity": "reaction energy", "definition": "The energy of the products apart less that of the reactants apart. It's negative where the step releases energy. The surface after was relaxed from this path's end, and may not be in its lowest form.", "eV": {"r²SCAN+rVV10": -1.01, "CCSD(T) on a cluster": -0.94, "HSE06-D3(BJ)": -0.79, "rev-vdW-DF2": -0.89, "RPBE": -0.65, "ωB97M-V on a cluster": -1.02}, "agreement": "The slab's 3 methods with dispersion agree on the sign, and span 0.22 eV, or 22% of r²SCAN+rVV10's value. RPBE, without dispersion, has the same sign as r²SCAN+rVV10.", "zero_point_term_to_add_eV": {"r²SCAN+rVV10": 0.02}}, {"quantity": "reaction energy before anything leaves", "definition": "The energy of the path's end less that of the reactants apart.", "eV": {"r²SCAN+rVV10": -1.2, "CCSD(T) on a cluster": -1.13, "HSE06-D3(BJ)": -0.98, "rev-vdW-DF2": -1.09, "RPBE": -0.63, "ωB97M-V on a cluster": -1.2}, "agreement": "The slab's 3 methods with dispersion agree on the sign, and span 0.22 eV, or 18% of r²SCAN+rVV10's value. RPBE, without dispersion, has the same sign as r²SCAN+rVV10.", "zero_point_term_to_add_eV": {"r²SCAN+rVV10": 0.05}}, {"quantity": "desorption energy of what leaves", "definition": "The energy of the products apart less that of the path's end. It includes the surface's relaxation afterwards, and no barrier to it was searched for.", "eV": {"r²SCAN+rVV10": 0.19, "CCSD(T) on a cluster": 0.18, "HSE06-D3(BJ)": 0.2, "rev-vdW-DF2": 0.2, "RPBE": -0.02, "ωB97M-V on a cluster": 0.19}, "agreement": "The slab's 3 methods with dispersion agree on the sign, and span 0.01 eV, or 5% of r²SCAN+rVV10's value.", "zero_point_term_to_add_eV": {"r²SCAN+rVV10": -0.03}}], "rate_constants": {"about": "log₁₀ of rates in s⁻¹ over one saddle at one site, by harmonic transition-state theory. Each takes its method's energies, and r²SCAN+rVV10's quantum vibrations of the atoms that the zero-point terms cover, with those under 50 cm⁻¹ raised to that. The spread is that of the methods with dispersion. It isn't the whole error, since tunnelling, other paths, anharmonic motion and the other atoms' entropy are left out. None is given where a barrier is too low for the theory, or from a molecule that the method binds by under 3kT. They haven't been checked against measurements, and aren't rates of growth or etching.", "tables": [{"of": "From the adsorbed complex over saddle 2. The molecule can desorb instead, so this doesn't rank gases by how readily they react. In CCSD(T) on a cluster, HSE06-D3(BJ), RPBE and ωB97M-V on a cluster another of the path's rises is larger, so there the step can be slower than this.", "rates": [{"celsius": 25, "log10_per_second": {"r²SCAN+rVV10": -9.5, "CCSD(T) on a cluster": -9.8, "HSE06-D3(BJ)": -9.8, "rev-vdW-DF2": -10.1, "RPBE": -16.8, "ωB97M-V on a cluster": -7.9}, "spread_in_decades": 2.2}, {"celsius": 250, "log10_per_second": {"r²SCAN+rVV10": -0.8, "CCSD(T) on a cluster": -1.0, "HSE06-D3(BJ)": -1.0, "rev-vdW-DF2": -1.1, "RPBE": -5.0, "ωB97M-V on a cluster": 0.1}, "spread_in_decades": 1.2}, {"celsius": 600, "log10_per_second": {"r²SCAN+rVV10": 3.7, "CCSD(T) on a cluster": 3.6, "HSE06-D3(BJ)": 3.6, "rev-vdW-DF2": 3.5, "RPBE": 1.2, "ωB97M-V on a cluster": 4.3}, "spread_in_decades": 0.8}]}, {"of": "Backwards from the path's end over saddle 2. The molecule can desorb instead, so this doesn't rank gases by how readily they react. In CCSD(T) on a cluster, HSE06-D3(BJ) and ωB97M-V on a cluster another of the path's rises is larger, so there the step can be slower than this.", "rates": [{"celsius": 25, "log10_per_second": {"r²SCAN+rVV10": -15.0, "CCSD(T) on a cluster": -17.1, "HSE06-D3(BJ)": -12.5, "rev-vdW-DF2": -14.2, "RPBE": null, "ωB97M-V on a cluster": -15.6}, "spread_in_decades": 4.6}, {"celsius": 250, "log10_per_second": {"r²SCAN+rVV10": -4.2, "CCSD(T) on a cluster": -5.4, "HSE06-D3(BJ)": -2.8, "rev-vdW-DF2": -3.8, "RPBE": null, "ωB97M-V on a cluster": -4.6}, "spread_in_decades": 2.6}]}]}, "notes": ["A separate search over sites and conformers found no product of this equation alone that lies more than 0.05 eV below this path's.", "The first search's path had its top at +0.14 eV from the reactants apart in r²SCAN+rVV10, and a saddle at which none of the step's bonds was clearly changing. So the search was repeated from another seed. That gave a path whose saddles and end reach +0.17 eV, and whose reaction energy, with any further reactions, is -1.00 eV. It was less sound or not clearly better, so this record gives the first. The first's reaction energy is -1.00 eV."], "states": {"about": "All of these are r²SCAN+rVV10's, unless a key names another method. An atom's number is its place in the cell, and a bonded neighbour is any atom within about 1.3 times the sum of the covalent radii, which at a saddle can be a mere contact. Energies count from the surface before the step, with any arriving gas far away. An imaginary wavenumber is from DFT's curvature along a direction that the optimiser's model gave, so its size is roughly a lower limit. Stiff vibrations are the harmonic ones above 1300 cm⁻¹, of the atoms around the reacting bonds alone. A slab's gap and edges are those of the whole thin slab at its k-points, surface states and underside included, so they aren't the material's own. Those points omit Γ, so they can overstate even the slab's gap, and serve only to compare states. Where a molecule has no bound empty level, its LUMO is a state of its box. The dipole is the whole cell's, and is positive where its positive end is on top. Bader's charges are left out where their basins were doubtful, and on a slab with covalent bonds between like atoms, where their signs can mislead. Hirshfeld's are on another scale, and are usually several times smaller. ", "in_order": [{"state": "the surface before the step", "is": "a minimum", "lengths_Å": {"Si49–Si46": 2.35}, "stiff_vibrations_per_cm": [2147, 2149], "bonded_neighbours_Å": {"Si46": "Si49 2.35, Si28 2.35, Si37 2.35, Si39 2.35", "Si49": "F84 1.62, Si58 2.34, Si56 2.34, Si46 2.35"}, "hirshfeld_charges_e": {"Si46": -0.01, "Si49": 0.18}, "gap_eV": {"r²SCAN+rVV10": 2.08, "HSE06-D3(BJ)": 2.51}, "band_edges_from_the_vacuum_eV": {"r²SCAN+rVV10": {"highest_filled": -5.45, "lowest_empty": -3.37}, "HSE06-D3(BJ)": {"highest_filled": -5.69, "lowest_empty": -3.18}}, "dipole_e_Å": -0.1}, {"state": "the first arriving gas", "is": "a molecule of HF", "lengths_Å": {"F85–H86": 0.92}, "stiff_vibrations_per_cm": [4055], "bonded_neighbours_Å": {"F85": "H86 0.92", "H86": "F85 0.92"}, "hirshfeld_charges_e": {"F85": -0.22, "H86": 0.22}, "homo_lumo_gap_eV": {"r²SCAN+rVV10": 9.72, "HSE06-D3(BJ)": 10.73}}, {"state": "the second arriving gas", "is": "a molecule of NH₃", "lengths_Å": {"N87–H88": 1.01}, "stiff_vibrations_per_cm": [1663, 1665, 3449, 3570, 3574], "bonded_neighbours_Å": {"N87": "H89 1.01, H88 1.01, H90 1.01", "H88": "N87 1.01"}, "hirshfeld_charges_e": {"N87": -0.3, "H88": 0.1}, "homo_lumo_gap_eV": {"r²SCAN+rVV10": 6.21, "HSE06-D3(BJ)": 6.75}}, {"state": "the adsorbed complex", "is": "a minimum off the path, the lowest that was found with the gas whole, which may lie at another site", "energy_eV": -0.99, "lengths_Å": {"N87–H86": 1.56, "F85–H86": 0.99, "N87–H88": 1.02, "H88–F84": 2.07, "F85–Si53": 3.12}, "stiff_vibrations_per_cm": [1653, 1663, 2146, 2171, 2699, 3433, 3540, 3570], "bonded_neighbours_Å": {"Si53": "H76 1.49, Si60 2.34, Si56 2.35, Si44 2.35", "F84": "Si49 1.64", "F85": "H86 0.99", "H86": "F85 0.99", "N87": "H89 1.01, H90 1.01, H88 1.02", "H88": "N87 1.02"}, "hirshfeld_charges_e": {"Si53": 0.07, "F84": -0.18, "F85": -0.27, "H86": 0.09, "N87": -0.19, "H88": 0.1}, "gap_eV": {"r²SCAN+rVV10": 2.08, "HSE06-D3(BJ)": 2.51}, "dipole_e_Å": 0.14}, {"state": "the path's start", "is": "a minimum", "energy_eV": -0.96, "lengths_Å": {"Si49–F85": 3.08, "N87–H86": 1.56, "Si46–H88": 5.24, "F85–H86": 0.99, "N87–H88": 1.02, "Si49–Si46": 2.36}}, {"state": "saddle 1", "is": "a saddle", "energy_eV": -0.74, "lengths_Å": {"Si49–F85": 2.07, "N87–H86": 1.19, "Si46–H88": 4.85, "F85–H86": 1.24, "N87–H88": 1.02, "Si49–Si46": 2.43}, "angles_deg": {"H86–F85–Si49": 105, "Si46–Si49–F85": 166, "F85–H86–N87": 172, "H88–N87–H86": 106, "N87–H88–Si46": 108, "Si49–Si46–H88": 41}, "bonded_neighbours_Å": {"Si46": "Si28 2.34, Si39 2.37, Si37 2.37, Si49 2.43", "Si49": "F84 1.65, F85 2.07, Si58 2.34, Si56 2.35, Si46 2.43", "F85": "H86 1.24, Si49 2.07", "H86": "N87 1.19, F85 1.24", "N87": "H89 1.01, H88 1.02, H90 1.02, H86 1.19", "H88": "N87 1.02"}, "hirshfeld_charges_e": {"Si46": -0.02, "Si49": 0.18, "F85": -0.23, "H86": 0.1, "N87": -0.1, "H88": 0.15}, "gap_eV": {"r²SCAN+rVV10": 2.07, "HSE06-D3(BJ)": 2.5}, "dipole_e_Å": 0.74}, {"state": "intermediate 1", "is": "a minimum", "energy_eV": -0.78, "lengths_Å": {"Si49–F85": 1.84, "N87–H86": 1.08, "Si46–H88": 4.7, "F85–H86": 1.47, "N87–H88": 1.02, "Si49–Si46": 2.48}}, {"state": "saddle 2", "is": "a saddle", "energy_eV": 0.14, "lengths_Å": {"Si49–F85": 1.62, "N87–H86": 1.02, "Si46–H88": 2.94, "F85–H86": 3.49, "N87–H88": 1.04, "Si49–Si46": 3.69}, "angles_deg": {"H86–F85–Si49": 56, "Si46–Si49–F85": 174, "F85–H86–N87": 136, "H88–N87–H86": 106, "N87–H88–Si46": 171, "Si49–Si46–H88": 54}, "bonded_neighbours_Å": {"Si46": "Si39 2.37, Si37 2.38, Si28 2.39", "Si49": "F85 1.62, F84 1.64, Si58 2.32, Si56 2.38", "F85": "Si49 1.62", "H86": "N87 1.02", "N87": "H89 1.02, H86 1.02, H90 1.03, H88 1.04", "H88": "N87 1.04"}, "hirshfeld_charges_e": {"Si46": -0.12, "Si49": 0.29, "F85": -0.2, "H86": 0.15, "N87": -0.05, "H88": 0.13}, "gap_eV": {"r²SCAN+rVV10": 1.9, "HSE06-D3(BJ)": 2.32}, "dipole_e_Å": 0.62}, {"state": "intermediate 2", "is": "a minimum", "energy_eV": -0.1, "lengths_Å": {"Si49–F85": 1.61, "N87–H86": 1.02, "Si46–H88": 2.37, "F85–H86": 4.55, "N87–H88": 1.07, "Si49–Si46": 3.9}}, {"state": "saddle 3", "is": "a saddle", "energy_eV": 0.08, "lengths_Å": {"Si49–F85": 1.6, "N87–H86": 1.01, "Si46–H88": 1.8, "F85–H86": 4.43, "N87–H88": 1.37, "Si49–Si46": 4.13}, "angles_deg": {"H86–F85–Si49": 30, "Si46–Si49–F85": 166, "F85–H86–N87": 100, "H88–N87–H86": 111, "N87–H88–Si46": 155, "Si49–Si46–H88": 41}, "imaginary_wavenumber_per_cm": 1092, "stiff_vibrations_per_cm": [1591, 1602, 2124, 2125, 3419, 3541, 3570], "bonded_neighbours_Å": {"Si46": "H88 1.80, Si37 2.36, Si39 2.36, Si28 2.36", "Si49": "F85 1.60, F84 1.62, Si58 2.37, Si56 2.37", "F85": "Si49 1.60", "H86": "N87 1.01", "N87": "H86 1.01, H90 1.01, H89 1.02", "H88": "Si46 1.80"}, "hirshfeld_charges_e": {"Si46": -0.05, "Si49": 0.33, "F85": -0.18, "H86": 0.13, "N87": -0.13, "H88": 0.01}, "gap_eV": {"r²SCAN+rVV10": 2.05, "HSE06-D3(BJ)": 2.48}, "dipole_e_Å": 0.13}, {"state": "the path's end", "is": "a minimum", "energy_eV": -1.2, "lengths_Å": {"Si49–F85": 1.61, "N87–H86": 1.01, "Si46–H88": 1.5, "F85–H86": 5.31, "N87–H88": 5.33, "Si49–Si46": 3.88}, "stiff_vibrations_per_cm": [1653, 1654, 2136, 2139, 2146, 3438, 3562, 3563], "bonded_neighbours_Å": {"Si46": "H88 1.50, Si28 2.34, Si39 2.35, Si37 2.35", "Si49": "F84 1.61, F85 1.61, Si58 2.37, Si56 2.37", "F85": "Si49 1.61", "H86": "N87 1.01", "N87": "H86 1.01, H90 1.01, H89 1.02", "H88": "Si46 1.50"}, "hirshfeld_charges_e": {"Si46": 0.06, "Si49": 0.33, "F85": -0.2, "H86": 0.1, "N87": -0.26, "H88": -0.08}, "gap_eV": {"r²SCAN+rVV10": 2.11, "HSE06-D3(BJ)": 2.54}, "dipole_e_Å": 0.07}, {"state": "the surface after the step", "is": "a minimum", "lengths_Å": {"Si49–F85": 1.6, "Si46–H88": 1.49, "Si49–Si46": 3.88}, "stiff_vibrations_per_cm": [2141, 2142, 2155], "bonded_neighbours_Å": {"Si46": "H88 1.49, Si28 2.33, Si39 2.34, Si37 2.34", "Si49": "F84 1.60, F85 1.60, Si58 2.37, Si56 2.37", "F85": "Si49 1.60", "H88": "Si46 1.49"}, "hirshfeld_charges_e": {"Si46": 0.06, "Si49": 0.34, "F85": -0.2, "H88": -0.08}, "gap_eV": {"r²SCAN+rVV10": 2.11, "HSE06-D3(BJ)": 2.55}, "band_edges_from_the_vacuum_eV": {"r²SCAN+rVV10": {"highest_filled": -5.69, "lowest_empty": -3.58}, "HSE06-D3(BJ)": {"highest_filled": -5.94, "lowest_empty": -3.39}}, "dipole_e_Å": -0.25}, {"state": "the leaving gas", "is": "a molecule of NH₃", "lengths_Å": {"N87–H86": 1.01}, "stiff_vibrations_per_cm": [1661, 1662, 3443, 3564, 3565], "bonded_neighbours_Å": {"H86": "N87 1.01", "N87": "H90 1.01, H89 1.01, H86 1.01"}, "hirshfeld_charges_e": {"H86": 0.1, "N87": -0.3}, "homo_lumo_gap_eV": {"r²SCAN+rVV10": 6.21, "HSE06-D3(BJ)": 6.76}}]}, "structures": {"about": "Positions in Å of the reacting groups and the atoms that hold them, with the vacuum along +z. The minima and saddles are r²SCAN+rVV10's. The slab is periodic in its plane, so two bonded atoms may be printed a cell apart.", "the path's start": "Si28 5.76 4.08 11.03; Si37 3.85 1.37 12.96; Si39 7.68 1.37 12.97; Si46 5.76 2.74 12.95; Si49 5.77 4.11 14.87; Si56 3.83 5.44 14.88; Si58 7.69 5.44 14.90; F84 5.76 3.02 16.08; F85 5.76 5.41 17.66; H86 5.10 4.75 17.98; N87 4.09 3.63 18.38; H88 4.49 2.77 18.03; H89 3.92 3.53 19.38; H90 3.18 3.74 17.93", "saddle 1": "Si28 5.77 4.08 11.04; Si37 3.89 1.40 12.97; Si39 7.66 1.39 12.97; Si46 5.78 2.83 13.02; Si49 5.78 4.13 15.07; Si56 3.83 5.44 14.88; Si58 7.72 5.44 14.92; F84 5.76 2.69 15.89; F85 5.72 4.77 17.04; H86 4.90 4.03 17.60; N87 4.11 3.23 17.99; H88 4.43 2.33 17.65; H89 4.00 3.21 19.00; H90 3.20 3.41 17.56", "saddle 2": "Si28 5.76 4.01 11.15; Si37 3.93 1.41 12.96; Si39 7.59 1.43 12.96; Si46 5.75 2.91 13.27; Si49 5.93 5.39 15.99; Si56 3.77 5.62 15.01; Si58 7.95 5.73 14.90; F84 6.20 4.10 16.97; F85 5.84 6.50 17.16; H86 4.74 3.20 17.50; N87 4.25 2.53 16.91; H88 4.72 2.55 15.99; H89 4.30 1.58 17.27; H90 3.26 2.79 16.75", "saddle 3": "Si28 5.76 4.06 11.11; Si37 3.88 1.39 12.91; Si39 7.65 1.39 12.91; Si46 5.76 2.79 13.10; Si49 5.77 5.58 16.15; Si56 3.68 5.68 15.02; Si58 7.85 5.68 15.02; F84 5.77 4.50 17.35; F85 5.77 6.91 17.04; H86 6.58 2.57 16.67; N87 5.76 2.28 16.15; H88 5.76 2.83 14.90; H89 5.77 1.27 16.06; H90 4.93 2.57 16.66", "the path's end": "Si28 5.77 4.08 11.01; Si37 3.84 1.33 12.95; Si39 7.69 1.33 12.95; Si46 5.77 2.67 12.87; Si49 5.77 4.96 16.00; Si56 3.72 5.61 15.00; Si58 7.81 5.61 15.00; F84 5.77 3.42 16.46; F85 5.77 5.74 17.40; H86 6.58 0.55 18.17; N87 5.77 -0.02 17.97; H88 5.77 3.59 14.05; H89 5.76 -0.77 18.66; H90 4.96 0.56 18.16"}, "notes_on_the_results": {"doubts": ["At saddle 2 none of the step's own bonds is clearly forming or breaking: each is either well beyond a bond's length or little changed by the unstable mode, in which H89 moves most. So it's either a very loose saddle or that of another motion on the way, such as a group's turning. Values that rest on it are this path's, and a better path may lie lower."]}, "run_times": ["search for the step's paths with the learned potential PET-MAD and D3(BJ), 2 runs (90 atoms): 1,746 to 3,438 s each on 16 vCPUs (AMD EPYC, Intel Xeon).", "starts for a second search with the learned potential PET-MAD and D3(BJ), 2 runs (90 atoms): 141 to 217 s each on 8 vCPUs (AMD EPYC, Intel Xeon).", "searches for saddles and their ends with a learned potential, and not DFT, 2 runs (90 atoms): 135 to 183 s each on one shared H100.", "single points on a second search's paths with the learned potential PET-MAD and D3(BJ), 2 runs (90 atoms): 86 to 87 s each on 4 vCPUs (AMD EPYC, Intel Xeon).", "search for the lowest product with the learned potential PET-MAD and D3(BJ), 2 runs (86 to 90 atoms): 208 to 210 s each on 16 vCPUs (AMD EPYC).", "first guesses at the step's saddles with the learned potential PET-MAD and D3(BJ) (86 atoms): 248 s on 16 vCPUs (AMD EPYC).", "relaxations with a learned potential, and not DFT (86 atoms): 36 s on one shared H100.", "checks of the proposed structures with the learned potential PET-MAD and D3(BJ) (86 atoms): 27 s on 8 vCPUs (AMD EPYC).", "single points of a molecule or a capped cluster in HSE06-D3(BJ), ωB97M-V, r²SCAN+rVV10, in a triple-zeta basis, in PySCF, 5 runs (2 to 25 atoms): 8 to 244 s each on 8 vCPUs (AMD EPYC, Intel Xeon).", "CCSD(T) of a molecule or a capped cluster in a triple-zeta basis, with MP2 in a quadruple-zeta one, in PySCF, 7 runs (23 to 29 atoms): 847 to 3,841 s each on 16 vCPUs (AMD EPYC, Intel Xeon).", "CCSD(T) of a molecule or a capped cluster in a triple-zeta basis, with MP2 in a quadruple-zeta one, in PySCF, 3 runs (2 to 4 atoms): 7 to 10 s each on 8 vCPUs (AMD EPYC).", "single points of a molecule or a capped cluster in HSE06-D3(BJ), ωB97M-V, r²SCAN+rVV10, in a triple-zeta basis, in PySCF, 5 runs (29 atoms): 182 to 322 s each on 16 vCPUs (Intel Xeon)."]}